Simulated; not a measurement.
{"fragment": "AlH(CH3)", "formula": "AlCH4", "covered_by": "Br*, 10 in the cell, or 7.2 a nm²", "face": "Al₃Ta(110)", "about": "Part of a network of reactions for the thermal atomic layer deposition of Al3Ta on itself. The slab was cut from the crystal at rev-vdW-DF2's lattice (a = 3.846, c = 8.550 Å), and is 8.1 Å thick, with its lowest 57% of atoms held and Al outermost. In rev-vdW-DF2 it had the lowest surface energy of 23 endings of 9 low-index faces that aren't polar, each in its smallest cell, at chemical potentials midway between those of the film's equilibria with its two neighbouring solids. In rev-vdW-DF2's tests of this slab with Cl, CO and an adatom, a finer k-mesh than the energies' moved an energy of adsorption by up to 0.01 eV (0.7%), a wider cell (where the site was the same) by 0.01 eV (0.6%), and more held layers by 0.04 eV (2.3%), where the percentages are of those energies' mean size.", "method": "Plane-wave PAW DFT in our DFT code. rev-vdW-DF2 made the structures and vibrations, from starts that learned potentials proposed, and r²SCAN+rVV10, optB88-vdW and RPBE are single points on those structures. optB88-vdW is close kin to rev-vdW-DF2, so their agreement shows little. RPBE has no dispersion, so it binds large fragments too weakly, to the slab and to each other. A star marks what is adsorbed. Energies are electronic, with no zero-point energy unless they say so. PET-MAD ran with D3 dispersion. The slab is Al66Ta18, with its lowest 48 atoms held, in a cell of 1.40 nm² by 27.5 Å, with a dipole correction. Its k-mesh is 2×2 shifted for structures and 3×3 for energies, which are extrapolated from a Gaussian smearing of 0.2 eV. Each energy had a search for lower electronic states. rev-vdW-DF2's also tested for a magnet, and the other methods have spin only where it found one. In a bond or a structure the slab's atoms are marked (s) and the layer's (l), and z is from the slab's highest atom under the layer alone. Atoms count as bonded within 1.22 times the sum of their covalent radii plus 0.1 Å, and hollows of different stacking aren't told apart. Wavenumbers are with the slab held still, so by the reduced mass the stretch of a bond to one of its atoms is too low, by up to about half where that atom is much the lighter. The layer is held still too, so the stretch of a heavy atom's bond to one of its light atoms can be several times too low. The layer's copies are spectators, and whatever the equation names is added to them. Every structure has that same count, which stay whole on the slab but are arranged anew, and its energy is taken against the layer alone, as its own search arranged it, which needn't be the lowest way. What is added can squeeze the spectators into the rest of a small cell, which can cost more than on a wide face at this coverage. Only a metal atom that is added, bare or in a complex, may bond to spectators, and not if one of its ligands is their like. Any other bond to one counts as another species, and so as another step. Whether such a layer would form, or last at a process's temperature, isn't tested here.", "the_layer_alone_in_rev-vdW-DF2": {"copies_by_their_bonds": {"Br to 2 Al": 8, "Br to 2 Al and 1 Ta": 1, "Br to 1 Al": 1}, "it_rebuilds_the_face": "It moves atoms of the slab by up to about 1.6 Å."}, "known_errors": ["Against 9 binding energies of H, O and small molecules on Ru, Rh and Ir, derived from measurements, the mean absolute error was 0.33 eV (29% of the mean size) in rev-vdW-DF2, 0.49 (43%) in r²SCAN+rVV10, 0.33 (29%) in optB88-vdW and 0.29 (25%) in RPBE. In rev-vdW-DF2, all of them were too strong. RPBE's error is mostly that of NH₃ and two alkanes, which it binds too weakly or not at all. In rev-vdW-DF2, 7 differences between them of over 0.2 eV (0.61 on average) were 25% off, and 100% had the right sign. So rev-vdW-DF2 missed our pass mark (0.2 eV and 25%, with differences under 50% off and 85% right in sign). Trends between faces are barely tested. No measured case had a halogen, a precursor or a large ligand, or was on Mo or a compound.", "In all 26 whole reactions that were checked against tabulated enthalpies (of metal halides, carbonyls and RuO₄), all four methods put the way from the gaseous precursor to the film too far uphill, by a mean 1.6 to 1.9 eV a molecule (47% to 57% of the mean size). Their spread doesn't show this error, and how it's shared among the steps is unknown.", "That check is of clean faces. Among spectators only two values were checked, water's binding among O on Ru and CO's barrier to burning among O on Rh (with 0.44 of a layer, against the measured 0.5), and the mean absolute error was 0.18 eV (20% of the mean size) in rev-vdW-DF2, 0.33 (37%) in r²SCAN+rVV10, 0.18 (21%) in optB88-vdW and 0.27 (30%) in RPBE. These are too few for a pass.", "A lower arrangement may exist. A fragment that is no step's reactant has seldom had such a start.", "Of 161 random states and tops on covered faces, a search twice as long from another seed found one lower by over 0.1 eV for 29 (18%), by 1.12 eV at most, and only a higher one for 25. It found one for 1 of the 2 that had none.", "In 14 random cases with no spin in the narrower cells, VASP's r²SCAN+rVV10 gave the saddles' heights over their two ends within 0.008 eV of this program's on average (1.0% of their mean size), and 0.04 eV at worst."], "search": "The learned potential PET-MAD relaxed 124 starts, and then 96 changes to the lowest. Some were set aside, as one of the slab's atoms left its site (18 starts); a spectator rose out of contact with the slab (16 starts); it broke up (7 starts). Another learned potential relaxed the lowest again. DFT relaxed 4 of the proposed structures.", "reaction": "Al(solid) + CH4(g) → AlH(CH3)*", "its_energy_eV": {"covered": {"rev-vdW-DF2": -0.44, "r²SCAN+rVV10": -0.51, "optB88-vdW": -0.58, "RPBE": 0.28, "range": "0.86 eV, 190% of their mean size (0.14 eV without RPBE)", "signs": "differ, but only by RPBE's"}, "clean": {"rev-vdW-DF2": 0.04, "r²SCAN+rVV10": 0.01, "optB88-vdW": -0.05, "RPBE": 0.38}}, "rise_from_the_clean_face_eV": {"rev-vdW-DF2": -0.48, "r²SCAN+rVV10": -0.52, "optB88-vdW": -0.53, "RPBE": -0.1, "range": "0.43 eV, 106% of their mean size (0.05 eV without RPBE)", "signs": "agree"}, "in_rev-vdW-DF2": {"bonded": "H to 1 Ta; Al to a spectator's Br (×2)", "bonded_on_the_clean_face": "Al to 3 Al and 1 Ta; H to 1 Al", "bonds_to_the_slab_Å": {"H6–Ta(s)": [1.96]}, "own_bonds_Å": {"Al1–C2": 1.95, "C2–H3": 1.1, "C2–H4": 1.1, "C2–H5": 1.1, "Al1–H6": 1.78}, "bader_charge_e": 0.88, "bader_charges_e": {"Al1": 2.2, "C2": -0.71, "H3": 0.03, "H4": 0.01, "H5": 0.01, "H6": -0.67}, "work_function_eV": {"the_layer_alone": 5.25, "with_it": 4.86}, "wavenumbers_cm-1": "127 140 152 165 215 241 498 559 638 680 700 1170 1389 1396 1466 2944 3022 3047", "to_the_nearest_spectators_Å": ["Al1–Br(l) 2.42", "Al1–Br(l) 2.45", "H3–Br(l) 2.86"], "structure_Å": "Al1 0.00 0.00 1.56; C2 -0.96 -0.30 3.23; H3 -2.01 -0.57 3.07; H4 -0.92 0.61 3.84; H5 -0.47 -1.12 3.77; H6 -0.77 -0.09 -0.05; Ta(s) -0.85 -0.01 -2.01; Br(l) 2.22 -0.95 1.60; Br(l) 0.69 2.35 1.59; Br(l) -4.01 -1.58 1.29"}, "notes": ["AlH(CH3)* is bound differently on the clean face (Al to 3 Al and 1 Ta; H to 1 Al), so the two faces' values are of unlike states."], "doubts": ["Some of these results are doubtful; see the notes after them."], "notes_on_the_results": {"doubts": ["AlH(CH3)*, with the layer, moves an atom of the slab by about 1.62 Å, so it doesn't simply lie on the face as that was cut.", "In rev-vdW-DF2 2 of 4 starts of AlH(CH3)* didn't stay as they were. The lowest of those became Al(CH3)* + H*, 0.29 eV below the given state, which may be short-lived."]}, "run_times": ["a search for a fragment's layers with the learned potential PET-MAD (100 atoms): 2,437 s on 16 vCPUs (AMD EPYC).", "anneals by molecular dynamics, and relaxations with a learned potential, and not DFT (94 atoms): 85 s on one shared H100.", "relaxations with a learned potential, and not DFT, 2 runs (94 to 100 atoms): 1 s each on one shared H100.", "rev-vdW-DF2 relaxation of a slab in our DFT code, 9 runs (94 to 100 atoms): 61 to 471 s each on 16 vCPUs (AMD EPYC, Intel Xeon).", "rev-vdW-DF2 single point on a slab in our DFT code, with a search for lower electronic states, 4 runs (94 to 100 atoms): 32 to 328 s each on 16 vCPUs (AMD EPYC).", "a search for a fragment's poses with the learned potential PET-MAD (90 atoms): 188 s on 16 vCPUs (AMD EPYC).", "a search for a fragment's poses among spectators with the learned potential PET-MAD (100 atoms): 1,272 s on 16 vCPUs (Intel Xeon).", "r²SCAN+rVV10 single point on a slab in our DFT code, with a search for lower electronic states, 2 runs (94 to 100 atoms): 236 to 329 s each on 16 vCPUs (Intel Xeon).", "optB88-vdW single point on a slab in our DFT code, with a search for lower electronic states, 2 runs (94 to 100 atoms): 83 to 163 s each on 16 vCPUs (Intel Xeon).", "RPBE single point on a slab in our DFT code, with a search for lower electronic states, 2 runs (94 to 100 atoms): 43 to 56 s each on 16 vCPUs (AMD EPYC, Intel Xeon).", "rev-vdW-DF2 force constants of an adsorbate by finite differences in our DFT code (100 atoms): 1,290 s on 16 vCPUs (Intel Xeon)."]}